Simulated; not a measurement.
{"formula": "Er5Au2Bi", "space_group": "I4/mcm", "property": "surface energy and work function", "of": {"face": "(1 0 1)", "termination": "half a plane of Er, with Er at 0.10 Å and Au at 0.94 Å beneath it as cut"}, "method": {"name": "r²SCAN on a slab", "program": "our DFT code", "known_error": "In our r²SCAN tests, work functions were 0.2 eV too low on average and up to 0.7 (37 faces of 16 crystals), and five elements' mean surface energies within 21% of measurement; compounds' are untested."}, "notes": ["The surface stress is rough: in our test on one face of a metal, it went from 0.8 to 1.9 N/m with the mesh and the thickness.", "The cut leaves half of one plane on each side, and a face that ends in a whole plane can have very different values.", "The cut breaks 19.7 Er–Er (3.50 to 3.78 Å), 9.8 Er–Au (2.96 to 3.11 Å), 8.2 Er–Bi (3.23 to 3.36 Å) and 1.6 Au–Au (3.14 Å) bonds per nm², for the two new faces together.", "The slab is bare and stoichiometric. A learned potential (PET-OMat) chose its cut and starting positions, from which r²SCAN relaxed it. A reconstruction may have been missed, and no other thickness was tried.", "The values leave out spin–orbit coupling.", "The remaining notes are on the crystal's structure and ground state.", "Er is calculated as trivalent, with its 4f electrons held in the core, so their moment and levels are left out. Its PAW file is pslibrary's, regenerated with an added f projector that was set by agreement with VASP.", "The ground state's values with spin–orbit coupling are our DFT code's without it, plus the changes that VASP finds in r²SCAN, since our DFT code can't add it with our PAW files that hold 4f electrons in the core."], "values": {"surface_energy_J_per_m2": 1.23, "work_function_eV": 2.95, "tensile_surface_stress_averaged_over_directions_N_per_m": 0.3, "outer_atoms_move_out_from_slab_middle_A": {"Er": -0.2}}, "structure": {"cell": {"a": 8.022, "c": 12.921}, "sites": [["Er", "4c", 0, 0, 0], ["Er", "16l", 0.154, 0.654, 0.1395], ["Au", "8h", 0.3615, 0.8615, 0], ["Bi", "4a", 0, 0, 0.25]], "relaxed_in": "r²SCAN", "starting_structure": "a calculated one from the Materials Project", "slab": {"atoms": 64, "thickness_A": 13.6, "surface_cell": {"a": 8.6, "b": 14.24, "gamma": 94.5}}}, "ground_state": {"method": "r²SCAN", "program": "our DFT code", "energy_above_hull_meV_per_atom": 12, "magnetic_order_without_4f_moments": "none"}, "notes_on_the_results": {"notes": ["Another cut of this face gives 1.25 J/m², as the mean of its two sides.", "Another cut of this face gives 1.24 J/m², as the mean of its two sides."]}, "run_times": {"this_property": ["The learned potential PET-OMat, first guess at the structure, which DFT may not use (16 atoms): 9 s on 4 vCPUs (AMD EPYC).", "The learned potential PET-OMat, screening and relaxations of candidate slabs, 3 runs (at most 112 atoms): from 59 s (1 face) to 2.8 min (13 faces) on 16 vCPUs (AMD EPYC), summing to 4.8 min.", "Our DFT code, r²SCAN relaxation in a fixed cell, 7 runs (cell with vacuum): from 49 s (32 atoms, 25 k-points, 5 steps) to 8.2 min (64 atoms, 15 k-points, 6 steps) on 16 vCPUs (Intel Xeon), summing to 22 min.", "Our DFT code, r²SCAN single point, 13 runs: from 47 s (16 atoms, 539 k-points) to 19 min (64 atoms, 28 k-points, cell with vacuum) on 16 vCPUs (Intel Xeon), summing to 59 min.", "Together these used 23 vCPU-hours.", "These runs were for 7 cuts of its faces together."]}}